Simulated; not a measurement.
{"formula": "Mg4Te3S", "space_group": "Pmn2_1", "property": "point defect", "of": {"defect": "N on S's site"}, "method": {"name": "HSE06 supercell at one k-point, with the atoms held where r²SCAN+rVV10 left them after a search in PBEsol, and corrected for its size", "program": "VASP 6.6.1, with our DFT code for the band gap and the permittivities, and pydefect 0.10.1 for the correction", "known_error": "Only two deep acceptors' levels were checked, which were 0.06 and 0.13 eV deeper than measured; it binds localised holes less deeply than our study in r²SCAN, by up to 2 eV in the widest gaps."}, "notes": ["Charges from +1 to −1 were calculated, in a supercell of 48 atoms whose images lie 10.5 Å apart. There, at one mean-value k-point, away from Γ, VASP relaxed nine defect structures with PBEsol, and then, with r²SCAN+rVV10, the best at each charge that the defect held. A relaxation stops, often at its first step in the second functional, once it is predicted to gain under 4 meV more in the first or 8 meV in the second, and that gain is counted. One that runs out of steps may have up to 50 meV left. The size correction (after Kumagai and Oba) uses a static permittivity of 7.1 to 7.6 by axis.", "Only the nearest neighbours are listed, so longer bonds may be left out.", "The remaining notes are on the crystal's structure and ground state.", "The gap in r²SCAN+rVV10 is typically 20 to 30% too narrow, by our tests.", "With spin–orbit coupling a gap in r²SCAN+rVV10 is usually too narrow, so it needn't be nearer the real one than the gap without."], "caution": "Some of these results are doubtful; see the notes after them.", "structure": {"cell": {"a": 8.837, "b": 7.648, "c": 7.172}, "sites": [["Mg", "2a", 0, 0.1335, 0], ["Mg", "2a", 0, 0.8259, 0.4546], ["Mg", "4b", 0.2308, 0.6783, 0.0009], ["Te", "2a", 0, 0.1581, 0.6114], ["Te", "4b", 0.2481, 0.3301, 0.1127], ["S", "2a", 0, 0.8285, 0.1112]], "relaxed_in": "r²SCAN+rVV10", "starting_structure": "a calculated one from the Alexandria database"}, "values": {"host_band_gap_eV": 3.34, "stable_charges": [0, -1], "further_charges_may_be_stable": true, "transition_levels": [{"charges": "0/-1", "above_valence_band_eV": null, "below_conduction_band_eV": null}]}, "ground_state": {"method": "r²SCAN+rVV10", "program": "our DFT code", "energy_above_hull_meV_per_atom": 28, "magnetic_order": "none"}, "notes_on_the_results": {"notes": ["VASP then ran HSE06 on two of the defect's structures and on the perfect cell, with the atoms held. Those are the states that were stable in r²SCAN or might become so, and the hybrid hasn't tested any other charge. The valence-band top is the perfect cell's highest level, moved by r²SCAN's step from its k-point to the true top, and the gap of 3.3 eV is HSE06's by our DFT code. These values leave out spin–orbit coupling, which narrows the ground state's gap by 0.18 eV.", "As the Fermi level rises through the gap, the defect's charge goes from 0 to −1. (0/−1) isn't settled: at a charge of 0, the study in r²SCAN, with self-interaction taken out, traps its hole, and the hybrid binds it less than that study does, and by under 0.6 eV if at all, on a structure from that study. It isn't known whether the defect can turn positive.", "Counting from the valence-band top, the study from r²SCAN+rVV10's energies, in the same gap, has (0/−1) at 0.77 eV. That study's energy at a charge of 0 isn't plain r²SCAN's, whose self-interaction tends to spread a carrier. The trapped hole's energy is taken from its orbital, as calculated in the same structure without that carrier.", "At a charge of −1, it has 4 Mg at 2.02 Å, where S had 4 Mg at 2.47 Å.", "With self-interaction taken out, the study in r²SCAN traps a hole 0.77 eV from the valence-band top, at a charge of 0. Methods can differ by half an eV or more on such a carrier, even on one structure.", "At a charge of +1 at least one starting structure didn't settle, or rearranged the whole cell, and is left out.", "These further numbers aren't settled. A state at a charge of 0 isn't counted, since a carrier is bound less than in r²SCAN with its self-interaction taken out. If it is counted, then by HSE06's own states, at 0 and −1, (0/−1) lies 0.40 eV above the valence-band top.", "No starting structure put a second hole into the first one's distortion, so a state with two may lie lower than any here, which would deepen its level or add one.", "HSE06 often makes so wide a gap too narrow, by a few tenths of an eV or, in the widest, by over 2 eV, so levels may lie further from one edge or both than is given, and one just inside the true gap may be missed.", "The remaining notes are on the crystal's structure and ground state.", "Learned potentials relaxed some other structures of this formula and put them higher, and DFT didn't calculate them, so one may still be lower."]}, "run_times": {"this_property": ["Our DFT code, r²SCAN single point, 2 runs (16 atoms): 15 s (24 k-points) and 38 s (96 k-points) on 4 vCPUs (AMD EPYC).", "Our DFT code, r²SCAN single point with band energies (16 atoms, 24 k-points, bands at 57 k-points): 16 s on 16 vCPUs (AMD EPYC).", "Our DFT code, r²SCAN single point with band energies, 2 runs (16 atoms): 25 s (24 k-points, bands at 11 k-points) and 28 s (54 k-points, bands at 4 k-points) on 4 vCPUs (AMD EPYC).", "Our DFT code, HSE06 single point with band energies (16 atoms, 3×3×3 k-mesh, bands at 3 k-points): 2.4 min on 16 vCPUs (AMD EPYC).", "Our DFT code, r²SCAN DFPT Γ-point phonons, permittivity and Born charges with their ground state (16 atoms, 24 k-points, further k-points of its own for the field's response): 1.7 min on 16 vCPUs (AMD EPYC).", "pydefect, finite-size charge corrections, 19 runs: 2 to 4 s each on 4 vCPUs (AMD EPYC), summing to 50 s.", "Its runs, timed or not, include those on the perfect crystal, and the semilocal search for the defect's structures."]}}